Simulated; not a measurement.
{"fragment": "CH3NH", "formula": "CH4N", "face": "Co(0001)", "about": "Part of a network of reactions for the thermal atomic layer deposition of Co on itself. The slab was cut from the crystal at rev-vdW-DF2's lattice (a = 2.478, c = 4.003 Å), and is 6.0 Å thick, with its lowest 50% of atoms held. It's a magnet in rev-vdW-DF2, with up to 1.7 μB on an atom, and the learned potentials that proposed its structures take no spin. In rev-vdW-DF2's tests of this slab with Cl, CO and an adatom, a finer k-mesh than the energies' moved an energy of adsorption by up to 0.02 eV (1.2%), a wider cell (where the site was the same) by 0.01 eV (0.7%), and more held layers by 0.02 eV (0.9%), where the percentages are of those energies' mean size. r²SCAN+rVV10 makes the clean slab a stronger magnet than rev-vdW-DF2 does (1.80 μB an atom against 1.67), and can stand apart on it: counted from CH₄ and H₂, it puts a C atom 0.67 eV higher, against at most 0.13 on the pure metals without spin.", "method": "Plane-wave PAW DFT. rev-vdW-DF2 made the structures and vibrations, from starts that learned potentials proposed, and r²SCAN+rVV10, optB88-vdW and RPBE are single points on those structures. optB88-vdW is close kin to rev-vdW-DF2, so their agreement shows little, and RPBE has no dispersion, so it binds large fragments too weakly. A star marks what is adsorbed. Each fragment is alone in its cell on a clean face, where a film that grows is crowded and rough. Energies are electronic, with no zero-point energy unless they say so. The slab is Co64, with its lowest 32 atoms held, in a cell of 0.85 nm² by 22.5 Å, with a dipole correction. Its k-mesh is 2×2 shifted for structures and 3×3 shifted for energies, which are extrapolated from a Gaussian smearing of 0.2 eV. Each energy had a search for lower electronic states. rev-vdW-DF2's also tested for a magnet, and the other methods have spin only where it found one. Free molecules and solids were relaxed in rev-vdW-DF2 too, in cells and meshes of their own, and each method has one cutoff for them and the slab. Atoms count as bonded within 1.22 times the sum of their covalent radii plus 0.1 Å, and hollows of different stacking aren't told apart. Wavenumbers are with the slab held still, so by the reduced mass the stretch of a bond to one of its atoms is too low, by up to about half where that atom is much the lighter.", "search": "The learned potential PET-MAD relaxed 40 starts, which were made by docking it at random sites. It then tried 16 changes to the lowest. Another learned potential relaxed 96 more starts. DFT relaxed 2 of the proposed structures.", "known_errors": ["Against 9 binding energies of H, O and small molecules on Ru, Rh and Ir, derived from measurements, the mean absolute error was 0.33 eV (29% of the mean size) in rev-vdW-DF2, 0.49 (43%) in r²SCAN+rVV10, 0.33 (29%) in optB88-vdW and 0.29 (25%) in RPBE. In rev-vdW-DF2, all of them were too strong. RPBE's error is mostly that of NH₃ and two alkanes, which it binds too weakly or not at all. In rev-vdW-DF2, 7 differences between them of over 0.2 eV (0.61 on average) were 25% off, and 100% had the right sign. So rev-vdW-DF2 missed our pass mark (0.2 eV and 25%, with differences under 50% off and 85% right in sign). Trends between faces are barely tested. No measured case had a halogen, a precursor or a large ligand, or was on Mo or a compound.", "A random 75 early fragments were searched again, about three times as hard and from another seed. In rev-vdW-DF2 that found a state over 0.1 eV lower (3% of a mean formation energy) in 6 of them, by at most 0.8 eV. The larger ones among them had had about 50 to 65 starts on PET-MAD, where later ones have 112."], "first_starts_that_became_something_else_on_PET-MAD": {"CHNH* + 2 H*": 2, "CH2NH* + H*": 1}, "formation_energy_eV": {"reaction": "CH4(g) + NH3(g) → CH3NH* + 1.5 H2(g)", "rev-vdW-DF2": 0.47, "r²SCAN+rVV10": 0.48, "optB88-vdW": 0.43, "RPBE": 1.35, "range": "0.92 eV, 135% of their mean size (0.05 eV without RPBE)", "signs": "agree"}, "in_rev-vdW-DF2": {"bonded": "N to 2 Co", "bonds_to_the_slab_Å": {"N5–Co(s)": [1.97, 1.97]}, "own_bonds_Å": {"C1–H2": 1.1, "C1–H3": 1.11, "C1–H4": 1.1, "C1–N5": 1.48, "N5–H6": 1.03}, "bader_charge_e": -0.36, "bader_charges_e": {"C1": 0.31, "H2": 0.02, "H3": -0.01, "H4": 0.02, "N5": -1.04, "H6": 0.34}, "work_function_eV": {"clean": 5.21, "with_it": 4.52}, "d_band_centre_of_the_bonded_atoms_when_clean_eV": -1.39, "moment_of_the_cell_μB": {"clean": 106.89, "with_it": 106.37}, "largest_move_of_a_slab_atom_Å": 0.12, "wavenumbers_cm-1": "86 126 169 235 310 409 665 990 1032 1068 1332 1392 1395 1438 2861 2939 2974 3307", "structure_Å": "C1 0.00 0.00 2.70; H2 0.90 -0.08 3.33; H3 0.01 1.01 2.24; H4 -0.90 -0.07 3.33; N5 0.00 -1.04 1.65; H6 -0.01 -1.95 2.12; Co(s) -1.24 -1.02 0.12; Co(s) 1.23 -1.02 0.12"}, "run_times": ["a search for a fragment's poses with the learned potential PET-MAD (70 atoms): 152 s on 16 vCPUs (AMD EPYC).", "relaxations with a learned potential, and not DFT (70 atoms): 13 s on one shared H100.", "rev-vdW-DF2 relaxation of a slab, 3 runs (64 to 70 atoms): 82 to 489 s each on 16 vCPUs (Intel Xeon).", "rev-vdW-DF2 single point on a slab, with a search for lower electronic states, 3 runs (64 to 70 atoms): 138 to 294 s each on 16 vCPUs (AMD EPYC, Intel Xeon).", "r²SCAN+rVV10 single point on a slab, with a search for lower electronic states, 2 runs (64 to 70 atoms): 241 to 302 s each on 16 vCPUs (AMD EPYC).", "optB88-vdW single point on a slab, with a search for lower electronic states, 2 runs (64 to 70 atoms): 266 to 277 s each on 16 vCPUs (Intel Xeon).", "RPBE single point on a slab, with a search for lower electronic states, 2 runs (64 to 70 atoms): 124 to 390 s each on 16 vCPUs (AMD EPYC, Intel Xeon).", "rev-vdW-DF2 force constants of an adsorbate by finite differences in the DFT code (70 atoms): 1,462 s on 16 vCPUs (Intel Xeon)."]}